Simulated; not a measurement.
{"formula": "CeS2Cl2", "space_group": "C2/m", "property": "Bader charges", "method": {"name": "r²SCAN+rVV10, with Bader's analysis of the density", "program": "our DFT code", "known_error": "In our tests on over 100 crystals, our DFT code's and VASP's mean charges of an element differed by 0.01 e in the median, and by about 0.3 e at most, in perchlorates, where our DFT code's match a calculation with all the electrons."}, "notes": ["A Bader charge is not an oxidation state: in a salt it's usually smaller, and in an alloy it also counts how the atoms share the space.", "Our own script averages the atoms' charges, and gives any maximum of the density on a bond between two like atoms of a non-metal or metalloid to those atoms."], "caution": "The crystal's structure or ground state is in some doubt; see the notes after the results.", "values": {"mean_charges_e": {"Ce": 2.04, "S": -0.38, "Cl": -0.63}, "mean_basin_volumes_Å3": {"Ce": 17.6, "S": 27.9, "Cl": 29.9}}, "structure": {"cell": {"a": 6.805, "b": 12.858, "c": 6.671, "beta": 112.97}, "sites": [["Ce", "4g", 0, 0.1498, 0], ["S", "4i", 0.1463, 0, 0.3303], ["S", "4i", 0.3237, 0, 0.1447], ["Cl", "8j", 0.271, 0.2974, 0.2502]], "relaxed_in": "r²SCAN+rVV10", "starting_structure": "a calculated one from the Alexandria database"}, "ground_state": {"method": "r²SCAN+rVV10", "program": "our DFT code", "energy_above_hull_meV_per_atom": 82, "magnetic_order": "none"}, "notes_on_the_results": {"notes": ["The remaining notes are on the crystal's structure and ground state.", "At its size, the gap in r²SCAN+rVV10 is typically 20 to 40% too narrow, by our tests, and can be under half the real one."]}, "run_times": {"this_property": ["Our DFT code, r²SCAN+rVV10 single point with Bader charges (10 atoms, 135 k-points): 98 s on 4 vCPUs (Intel Xeon)."]}}